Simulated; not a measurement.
{"formula": "TmPt2B", "space_group": "P6_222", "property": "orbital make-up of the electronic states", "method": {"name": "r²SCAN, with Löwdin's projections of the states", "program": "our DFT code", "known_error": "In our tests on 61 crystals, our DFT code and VASP agreed within 0.05 eV on a centre and 1 point on a share nine times in ten, but another choice of orbitals often changes a share by 10 to 60% of itself, and typically moves a centre by 0.1 eV, or by 0.3 for an early metal's d and 0.7 for a metal's p."}, "notes": ["Our DFT code projects the states on free atoms' orbitals, made orthogonal by Löwdin's method, and our own script averages over energy, so counts and shares are approximate.", "A shell's centre is the mean energy of the middle 80% of its filled states, over all its element's atoms, and its marks are the means around their 10% and 90% points. Its count includes its share of the bonds, so a formally empty shell has one too.", "Energies are from the Fermi level, and states are counted down to −12 eV, or −17 for Tm 5d and B 2p. A shell may have gaps between its marks, so its centre is a mean and needn't be a level. Weight in a distant band can pull a mark far out, and the centre too.", "Densities of states are of both spins, and are converged to about 5%, except beside narrow peaks and in dips. Those at the Fermi level are averaged over about 0.1 eV, so beside a steep edge they take in its tail.", "The rest of the states lies in shells that aren't named, such as most elements' outer s, or in no orbital, as between the atoms. Most metals' empty p shells aren't projected on, so their neighbours' counts and shares take in part of that weight.", "The d shell of Tm is wide enough to take in part of the neighbours' states, so its weight in the filled states and at the Fermi level can be too high.", "These states are calculated without spin–orbit coupling, which would split Pt 5d.", "The remaining notes are on the crystal's structure and ground state.", "Tm is calculated as trivalent, with its 4f electrons held in the core, so their moment and levels are left out. Its PAW file is pslibrary's, regenerated with an added f projector that was set by agreement with VASP.", "The ground state's values with spin–orbit coupling are our DFT code's without it, plus the changes that VASP finds in r²SCAN, since our DFT code can't add it with our PAW files that hold 4f electrons in the core."], "structure": {"cell": {"a": 5.264, "c": 7.933}, "sites": [["Tm", "3c", 0.5, 0, 0], ["Pt", "6i", 0.1522, 0.3044, 0], ["B", "3d", 0.5, 0, 0.5]], "relaxed_in": "r²SCAN", "starting_structure": "a calculated one from the Materials Project"}, "values": {"filled_shells": {"Tm 5d": {"electrons_per_atom": 2.0, "centre_eV": -3.32, "lower_mark_eV": -7.4, "upper_mark_eV": -0.6}, "Pt 5d": {"electrons_per_atom": 8.8, "centre_eV": -4.08, "lower_mark_eV": -6.4, "upper_mark_eV": -2.1}, "B 2p": {"electrons_per_atom": 2.6, "centre_eV": -4.81, "lower_mark_eV": -7.1, "upper_mark_eV": -1.0}}, "states_at_the_fermi_level_per_eV_per_atom": 0.19, "mean_states_per_eV_per_atom_in_ranges_from_the_fermi_level": {"−1.5 to 0 eV": 0.34, "−0.3 to 0 eV": 0.22, "0 to 0.3 eV": 0.1, "0 to 1.5 eV": 0.29}, "shares_at_the_fermi_level_percent": {"Tm 5d": 50, "Pt 5d": 19, "B 2p": 14, "the rest": 17}, "states_at_the_fermi_level_per_eV_per_atom_of_its_element": {"Tm 5d": 0.38, "Pt 5d": 0.072, "B 2p": 0.1}}, "ground_state": {"method": "r²SCAN", "program": "our DFT code", "energy_above_hull_meV_per_atom": 0, "magnetic_order_without_4f_moments": "none"}, "notes_on_the_results": {"notes": ["Within 1.5 eV of the Fermi level the density of states, per eV and atom and averaged over about 0.1 eV, is highest (0.61) at −0.90 eV. Within 1.5 eV of the Fermi level it is lowest (0.086) at +0.15 eV."]}, "run_times": {"this_property": ["Our DFT code, r²SCAN single point with density of states (12 atoms, 320 k-points, 2,025-point k-mesh for the density of states): 25 s on 16 vCPUs (AMD EPYC)."]}}